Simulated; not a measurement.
{"formula": "Ge8Te7Se", "space_group": "R3m", "property": "lattice thermal conductivity", "of": {"temperature_K": 300}, "method": {"name": "the phonons' Boltzmann equation with three-phonon, four-phonon and isotope scattering, and wave-like tunnelling between branches, on forces from r²SCAN+rVV10", "program": "The DFT code, phono3py 4.13 and FourPhonon 1.3, with our own scripts for the force constants", "known_error": "In our test of r²SCAN near 300 K on 44 crystals that are bonded in three dimensions, it lay typically 13% above single crystals' measured values and 50% above polycrystals', and one in ten was off by a factor of 2."}, "notes": ["The conductivity is the ordered model's. Scattering by disorder is left out, so the disordered alloy's may be several times lower, above all where it mixes unlike masses.", "The conductivity is a mean over directions, for the perfect lattice as it is at 0 K, whether or not that survives to this temperature.", "The force constants were fitted to the forces in 86 randomly displaced supercells, with Born charges found by perturbation theory with r²SCAN.", "The strongest bonds set the cubic forces' share, which says little of a loosely held atom.", "The carriers' medians are weighted by the heat that each mode carries, and that of the free path needn't be the product of the other two. These medians follow whichever modes still carry the heat, so more scattering can raise them.", "Branches are counted from the lowest at each wavevector.", "The phonons' mesh has 441 wavevectors, and a listed mode's share of the heat is that of all its equivalent wavevectors together. The modes nearest Γ also stand for the longer waves that the mesh misses, so their shares, and those of the lowest frequencies, depend on the mesh.", "Tunnelling between branches is in the conductivity, and is left out of the shares of the heat and of the medians. Tunnelling isn't calculated again for any figure in grains, with one isotope or without four-phonon scattering.", "The grains' walls are taken to scatter every phonon.", "This cell is nearly made up of copies of a smaller one, whose branches it folds together, so tunnelling's share isn't settled. In our test, on structures that a learned potential relaxed and with its forces, practically pure MgO, Si and AlN in cells of 16 to 64 atoms got 11 to 25% less conductivity than in their own cells, and up to 22% of it counted as tunnelling, against under 1%.", "Wavevectors q are in the reciprocal axes of the conventional cell.", "The values leave out spin–orbit coupling."], "caution": "The crystal's structure or ground state is in some doubt; see the notes after the results.", "structure": {"cell": {"a": 8.284, "c": 21.624}, "sites": [["Ge", "3a", 0, 0, 0], ["Ge", "3a", 0, 0, 0.4993], ["Ge", "9b", 0.1585, 0.8415, 0.8318], ["Ge", "9b", 0.1654, 0.8346, 0.334], ["Te", "3a", 0, 0, 0.2663], ["Te", "9b", 0.1665, 0.8335, 0.0991], ["Te", "9b", 0.1666, 0.8334, 0.5991], ["Se", "3a", 0, 0, 0.7716]], "relaxed_in": "r²SCAN+rVV10", "starting_structure": "an ordered model of a disordered alloy, made by putting other elements into a structure from the Materials Project or the Crystallography Open Database and relaxing it with the learned potential PET-OMat"}, "values": {"conductivity_W_per_m_K": 2.4, "conductivity_by_axis_W_per_m_K": {"a": 2.8, "b": 2.8, "c": 1.7}, "isotopically_pure_conductivity_W_per_m_K": 2.5, "conductivity_in_100_nm_grains_W_per_m_K": 2.0, "lattice_thermal_diffusivity_mm2_per_s": 1.6, "isochoric_heat_capacity_MJ_per_m3_K": 1.51, "heat_carriers": {"median_free_path_nm": 16, "median_speed_km_per_s": 1.6, "median_lifetime_ps": 9.0, "percent_of_heat_capacity_that_carries_half_the_heat": 2.3}, "frequency_below_which_heat_is_carried_cm-1": {"50%": 45, "90%": 97}, "percent_of_heat_by_frequency_cm-1": {"0 to 20": 11, "20 to 40": 32, "40 to 60": 28, "60 to 80": 11, "80 to 100": 7, "100 to 120": 2, "120 to 140": 3, "over 140": 5}, "percent_of_heat_by_branch": {"1": 21, "2": 17, "3": 22, "4": 4, "5": 3, "6": 2, "7 to 48": 30}, "modes_that_carry_the_most_heat": [{"branch": 3, "at": "q = (1/7, 0, 0)", "equivalent_wavevectors": 6, "frequency_cm-1": 27, "speed_km_per_s": 4.2, "lifetime_ps": 25, "percent_of_heat": 5.3}, {"branch": 3, "at": "q = (1/7, 0, 1/3)", "equivalent_wavevectors": 6, "frequency_cm-1": 28, "speed_km_per_s": 3.2, "lifetime_ps": 28, "percent_of_heat": 2.9}, {"branch": 2, "at": "q = (1/7, 0, 0)", "equivalent_wavevectors": 6, "frequency_cm-1": 15, "speed_km_per_s": 2.5, "lifetime_ps": 29, "percent_of_heat": 2.1}, {"branch": 1, "at": "q = (1/7, 0, 0)", "equivalent_wavevectors": 6, "frequency_cm-1": 15, "speed_km_per_s": 2.5, "lifetime_ps": 26, "percent_of_heat": 2.1}, {"branch": 3, "at": "q = (0, 1/7, 1/3)", "equivalent_wavevectors": 6, "frequency_cm-1": 36, "speed_km_per_s": 4.0, "lifetime_ps": 11, "percent_of_heat": 1.8}, {"branch": 3, "at": "q = (1/7, 1/7, 1/3)", "equivalent_wavevectors": 12, "frequency_cm-1": 48, "speed_km_per_s": 3.4, "lifetime_ps": 9.0, "percent_of_heat": 1.6}, {"branch": 2, "at": "q = (1/7, 1/7, 1/3)", "equivalent_wavevectors": 12, "frequency_cm-1": 30, "speed_km_per_s": 2.9, "lifetime_ps": 12, "percent_of_heat": 1.6}, {"branch": 1, "at": "q = (1/7, 0, 1/3)", "equivalent_wavevectors": 6, "frequency_cm-1": 18, "speed_km_per_s": 2.8, "lifetime_ps": 20, "percent_of_heat": 1.5}], "heat_capacity_weighted_anharmonic_linewidth_percent_of_frequency": 1.7, "cubic_forces_at_classical_thermal_displacements_percent_of_harmonic": 22, "four_phonon_percent_of_heat_carrying_phonons_scattering": 11, "tunnelling_percent_of_conductivity": null}, "ground_state": {"method": "r²SCAN+rVV10", "program": "dft", "energy_above_hull_meV_per_atom": 37, "magnetic_order": "none"}, "notes_on_the_results": {"notes": ["The conductivity would be 12% higher without four-phonon scattering, and 1% lower in the relaxation-time approximation.", "Our own correction for the longest sound waves, which phono3py's mesh samples poorly, gives 8% of the conductivity.", "A separate calculation of its harmonic spectrum, by frozen waves, found no imaginary mode at its own wavevectors.", "The remaining notes are on the crystal's structure and ground state.", "In r²SCAN+rVV10, a gap as narrow as this crystal's is often half the real one, or less."]}, "run_times": {"this_property": ["Drawing of randomly displaced supercells: 2 s on 4 vCPUs (Intel Xeon).", "r²SCAN+rVV10 single point, 90 runs: from 16 s (48 atoms, 12 k-points) to 1.8 min (80 atoms, 20 k-points) on 16 vCPUs (AMD EPYC), summing to 70 min.", "r²SCAN DFPT permittivity and Born charges with their ground state (16 atoms, 98 k-points, 9×9×9 k-mesh for the density and further k-points of its own for the field's response): 27 s on one H100 GPU.", "phono3py and FourPhonon, phonon Boltzmann transport with three-phonon scattering and randomly sampled four-phonon processes, after a fit of force constants to given forces (16 atoms, 441 three-phonon q-points): 2.9 min on 16 vCPUs (Intel Xeon).", "Together these used 20 vCPU-hours and 27 s of an H100."]}}